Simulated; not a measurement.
{"formula": "Y2MoTe3O12", "space_group": "Pnma", "property": "vacancy", "of": {"defect": "Mo vacancy", "charge": 0}, "method": {"name": "r²SCAN+rVV10 supercell, relaxed in a fixed cell", "program": "dft", "known_error": "In 25 pure metals the vacancy's energy was 0.3 eV from the measured one on average and up to 1.1 eV off, and five vacancies other than O's in compounds with a gap were 0.2 to 1.1 eV too low; no alloy or metallic compound was checked, and of magnetic compounds only two oxides, whose O vacancies were 0.3 and 0.9 eV too high."}, "notes": ["It is in a supercell of 144 atoms that repeats every 10.4 Å.", "In the compound the chemical potential of Mo is at most its element's, and wherever it is lower, the vacancy costs less by as much.", "Only the neutral defect was calculated, though in a crystal with a gap a charged one may cost less.", "The values leave out spin–orbit coupling.", "The remaining notes are on the crystal's structure and ground state.", "In a wide-gap oxide of Ti, V, Nb, Ta, Mo or W, the gap in r²SCAN+rVV10 is typically 0 to 15% below the measured edge of absorption, by our tests."], "caution": "Some of these results are doubtful; see the notes after them.", "structure": {"cell": {"a": 17.364, "b": 11.098, "c": 5.189}, "sites": [["Y", "8d", 0.0609, 0.0777, 0.2467], ["Mo", "4c", 0.1772, 0.25, 0.7349], ["Te", "4c", 0.4515, 0.25, 0.7807], ["Te", "8d", 0.1709, 0.5863, 0.7279], ["O", "4c", 0.0377, 0.25, 0.4885], ["O", "4c", 0.1197, 0.25, 0.0234], ["O", "4c", 0.2703, 0.25, 0.849], ["O", "4c", 0.3587, 0.25, 0.354], ["O", "8d", 0.0104, 0.6151, 0.0982], ["O", "8d", 0.071, 0.5633, 0.5832], ["O", "8d", 0.1596, 0.5111, 0.0418], ["O", "8d", 0.1716, 0.1181, 0.5354]], "relaxed_in": "r²SCAN+rVV10", "starting_structure": "a measured one from the Crystallography Open Database"}, "values": {"formation_energy_with_its_atom_put_in_its_element_eV": 10.61, "the_same_with_no_atom_moved_eV": 17.44, "element_as": "bcc Mo (space group Im-3m)", "change_of_net_moment_muB": 2.0}, "ground_state": {"method": "r²SCAN+rVV10", "program": "dft", "energy_above_hull_meV_per_atom": 0, "magnetic_order": "none"}, "notes_on_the_results": {"notes": ["Those differ slightly, which adds to the error of any difference between the runs, and can by itself fail a check.", "Relaxing moves the nearest atoms: 4 O by between 1.22 Å inwards and 1.34 Å outwards. That counts only the distance from the site, and the whole move is up to 1.94 Å. The distances that shorten by 0.4 Å or more, to under 3.6 Å, are 1 O–Te from 3.17 to 1.82 Å, 1 O–O from 3.06 to 1.21 Å, 1 O–Te from 2.48 to 1.89 Å, 1 O–Y from 4.19 to 3.54 Å, 1 O–Te from 4.53 to 3.60 Å, 2 O–O from 3.65 to 2.67 Å and 4 more, which may include new bonds.", "The crystal's gap in r²SCAN+rVV10 is 3.18 eV, and the vacancy leaves 2.0 empty states in it, about 1.8 eV above the valence band. Further empty levels lie down to about 0.1 eV under the conduction band, and its filled levels lie up to about 0.3 eV above the valence band.", "A learned potential (PET-OMat) gave DFT its first guess. It also pushed the atoms around this vacancy to look for other minima, and the lowest that it reached in that way led DFT to the form that counts. Such a search can miss a still lower one. Nine further starting structures for DFT had a new bond or two between the vacancy's anions, or one anion moved into the empty site. Those gave no clearly lower form. Also relaxed: the same site from a starting structure with bonded anions, 0.61 eV higher (its largest move is O's 1.46 Å, its shortest new contact is O–O at 1.32 Å and its highest filled level lies about 1.6 eV above the valence band); the same site from the undistorted crystal, 1.00 eV higher (its largest move is O's 1.28 Å and its shortest new contact is O–O at 1.21 Å); the same site from a starting structure with bonded anions, 1.04 eV higher (its largest move is O's 1.59 Å and its shortest new contact is O–O at 1.26 Å); the same site from a starting structure with bonded anions, 1.08 eV higher; the same site from a starting structure with an anion in the empty site, 1.08 eV higher; the same site from a starting structure with an anion in the empty site, 1.14 eV higher; the same site from a starting structure with bonded anions, 1.66 eV higher."]}, "run_times": {"this_property": ["Choice of a supercell: 2 s on 16 vCPUs (AMD EPYC).", "The learned potential PET-OMat, relaxations of a supercell with a vacancy (143 atoms, 1 defect position): 4.6 min on 16 vCPUs (AMD EPYC).", "r²SCAN+rVV10 relaxation in a fixed cell, 23 runs (4 k-points): from 76 s (143 atoms, spin-polarised, 2 steps) to 6.1 min (143 atoms, 33 steps) on 16 vCPUs (AMD EPYC), summing to 63 min.", "r²SCAN+rVV10 single point, 22 runs: from 15 s (72 atoms, 8 k-points) to 4.8 min (143 atoms, 4 k-points, spin-polarised) on 16 vCPUs (AMD EPYC), summing to 34 min.", "r²SCAN+rVV10 single point, 7 runs (143 atoms, 4 k-points, spin-polarised): 8.0 to 9.7 min each on 16 vCPUs (AMD EPYC), summing to 62 min.", "Together these used 44 vCPU-hours.", "Its runs, timed or not, include those on the perfect crystal, but not any shared ones behind its element's energy."]}}